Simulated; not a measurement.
{"formula": "Y2ScZrO", "space_group": "P4/mmm", "property": "Bader charges", "method": {"name": "r²SCAN, with Bader's analysis of the density", "program": "our DFT code", "known_error": "In our tests on over 100 crystals, our DFT code's and VASP's mean charges of an element differed by 0.01 e in the median, and by about 0.3 e at most, in perchlorates, where our DFT code's match a calculation with all the electrons."}, "notes": ["A Bader charge is not an oxidation state: in a salt it's usually smaller, and in an alloy it also counts how the atoms share the space.", "Our own script averages the atoms' charges, and gives any maximum of the density on a bond between two like atoms of a non-metal or metalloid to those atoms.", "Electrons between the atoms, as in an electride, count as an atom's unless the density has a maximum there."], "caution": "The crystal's structure or ground state is in some doubt; see the notes after the results.", "values": {"mean_charges_e": {"Y": 0.9, "Sc": 0.58, "Zr": -0.81, "O": -1.57}, "mean_basin_volumes_Å3": {"Y": 21.0, "Sc": 19.7, "Zr": 33.9, "O": 12.3}}, "structure": {"cell": {"a": 4.917, "c": 4.466}, "sites": [["Y", "2e", 0, 0.5, 0.5], ["Sc", "1a", 0, 0, 0], ["Zr", "1c", 0.5, 0.5, 0], ["O", "1d", 0.5, 0.5, 0.5]], "relaxed_in": "r²SCAN", "starting_structure": "a calculated one from the Alexandria database"}, "ground_state": {"method": "r²SCAN", "program": "our DFT code", "energy_above_hull_meV_per_atom": 143, "magnetic_order": "antiferromagnetic", "kind_of_order_is_decided_in_this_method": false}, "notes_on_the_results": {"notes": ["The remaining notes are on the crystal's structure and ground state.", "The magnetic order is undecided, since the lowest states are too close to rank with confidence. Only some starts reach its moments, and DFT often gives such a metal moments that the real one lacks, so this one's may not be real."]}, "run_times": {"this_property": ["Our DFT code, r²SCAN single point with Bader charges (10 atoms, 400 k-points, spin-polarised): 26 s on 16 vCPUs (Intel Xeon)."]}}